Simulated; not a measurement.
{"formula": "Na2S2", "space_group": "P6_3/mmc", "property": "relaxed structure and ground state", "method": {"name": "PBE+D3", "program": "dft", "in_general": "The crystal is relaxed with density functional theory in a plane-wave PAW code, using PBE+D3, with spin. That is PBE, a GGA functional, with the D3(BJ) correction for dispersion forces. DFT starts from a learned potential's guess (PET-MAD or PET-OMat) where that lies near the starting structure, and from the starting structure too where the guess goes far. A few collinear magnetic orders are tried wherever a moment survives, and the relaxation keeps the starting symmetry unless such an order lowers it. All this is at 0 K, for perfectly ordered crystals, without zero-point energy, spin–orbit coupling or a Hubbard U.", "caveats": ["This is β-Na₂S₂, one of its two hexagonal forms."]}, "notes": ["Its formula, as written here, counts as 2 formula units."], "structure": {"cell": {"a": 4.421, "c": 9.973}, "sites": [["Na", "2a", 0, 0, 0], ["Na", "2c", "1/3", "2/3", 0.25], ["S", "4f", "1/3", "2/3", 0.6411]], "relaxed_in": "PBE+D3", "starting_structure": "a calculated one from the Materials Project", "before_relaxation": {"space_group": "P6_3/mmc", "cell": {"a": 4.452, "c": 10.176}, "sites": [["Na", "2a", 0, 0, 0], ["Na", "2c", "1/3", "2/3", 0.25], ["S", "4f", "1/3", "2/3", 0.6442]]}}, "values": {"volume_Å3_per_atom": 21.1, "density_g_per_cm3": 2.17, "formation_energy_eV_per_atom": -0.918, "band_gap_eV": 1.26, "least_direct_gap_eV": 1.26, "magnetic_order": "none"}, "notes_on_the_results": {"notes": ["Relaxed Na₂S₂ (its formula unit is taken as NaS): space group P6_3/mmc, 8 atoms in the primitive cell, 21.10 Å³ per atom, 2.17 g/cm³", "Neighbours: Na1 has 6 S at 2.92 Å [NaS₆ octahedron, angles 81 to 99°]. Na2 has 6 S at 2.77 Å. S has 1 S at 2.17 Å and 6 Na (3 at 2.77 and 3 at 2.92 Å). The shortest Na–Na distance is 3.57 Å.", "Formation energy: −0.918 eV per atom, from bcc Na (space group Im-3m) and orthorhombic S₈ (space group Fddd).", "Magnetism: no moments survive from a start with parallel spins.", "Band gap (PBE+D3): 1.26 eV, direct, at Γ."]}, "run_times": {"this_calculation": ["PBE+D3 single point, 2 runs (8 atoms): 3 s (75 k-points, spin-polarised) and 4 s (324 k-points) on 4 vCPUs (AMD EPYC).", "PBE+D3 relaxation (8 atoms, 75 k-points, 5 steps): 3 s on 4 vCPUs (AMD EPYC).", "PBE+D3 single point with band energies, 2 runs (8 atoms, 75 k-points): 2 s (bands at 3 k-points) and 14 s (bands at 60 k-points) on 4 vCPUs.", "s-dftd3, D3 dispersion energies at several volumes (8 atoms): 1 s on 4 vCPUs (Intel Xeon).", "Together these used 1.8 vCPU-minutes."]}}